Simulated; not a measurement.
{"formula": "Mg2InTaO6", "space_group": "R3", "property": "phonon spectrum", "method": {"name": "harmonic phonons by finite displacements in r²SCAN", "program": "The DFT code for the forces and phonopy 4.13 for the dynamical matrices, with our own scripts for the force constants, their interpolation and the sums", "known_error": "In our tests of r²SCAN on insulators without moments, the highest optical frequency at Γ, without any longitudinal shift, was typically 1.3% from the measured one (91 crystals) and the entropy at 298 K 1.2% (62), with nine in ten within about 6 and 4%, but one soft polar mode was 30% too low. Those tests had phonopy's usual interpolation, and not this one, which hasn't been tested against measurement. It's least sure for the softest sound waves, which it can make too stiff or too soft, and so for the displacements, above all in layers, chains or molecules."}, "notes": ["The force constants are from frozen waves at 4 distinct wavevectors, on a superlattice that is at least 10 Å across.", "The LO–TO splitting is from Born charges and ε∞ found by perturbation theory with r²SCAN.", "The optical frequencies at Γ are without the shift of the longitudinal modes.", "The sums over the modes are given whether or not the crystal survives to each temperature, and leave out anharmonicity and thermal expansion.", "An instability between the calculated wavevectors could be missed, as could a weak one to a uniform strain.", "The Debye temperature is that of a Debye spectrum with the same mean frequency, and can lie far from the usual one, which rests on the sound waves.", "Wavevectors q are in the reciprocal axes of the conventional cell.", "The values leave out spin–orbit coupling.", "The remaining notes are on the crystal's structure and ground state.", "In a wide-gap oxide of Ti, V, Nb, Ta, Mo or W, the gap in r²SCAN is typically 0 to 15% below the measured edge of absorption, by our tests."], "values": {"has_imaginary_modes": false, "highest_frequency_cm-1": 782, "optical_frequencies_at_gamma_cm-1": [161, 186, 186, 220, 248, 248, 280, 280, 294, 294, 308, 349, 357, 357, 395, 415, 415, 432, 466, 466, 533, 566, 566, 573, 617, 617, 772], "highest_longitudinal_frequency_at_gamma_cm-1": 781, "frequencies_at_zone_boundary_cm-1": {"q = (0, 1/2, 1)": [99, 108, 117, 133, 148, 179, 239, 252, 264, 279, 282, 299, 315, 335, 353, 360, 364, 395, 402, 430, 449, 472, 516, 528, 573, 577, 599, 621, 714, 775], "q = (0, 0, 3/2)": [108, 108, 133, 133, 144, 153, 256, 256, 256, 293, 293, 303, 334, 334, 355, 355, 376, 393, 393, 416, 464, 466, 466, 555, 565, 565, 618, 618, 723, 782], "q = (1/2, 0, 1/2)": [108, 111, 122, 128, 149, 157, 244, 256, 275, 281, 294, 304, 312, 327, 333, 357, 365, 381, 394, 418, 436, 476, 493, 528, 557, 592, 603, 636, 720, 781]}, "dispersion_cm-1": {"(ζ, 0, 0)": {"ζ = 0": [0, 0, 0, 161, 186, 189, 220, 248, 274, 280, 285, 294, 294, 308, 349, 357, 375, 395, 415, 432, 435, 466, 533, 541, 566, 573, 594, 617, 752, 772], "ζ = 3/4*": [91, 94, 131, 144, 154, 162, 240, 257, 267, 288, 290, 311, 322, 331, 344, 357, 367, 379, 409, 430, 440, 472, 501, 527, 564, 580, 598, 626, 727, 777], "ζ = 3/2": [99, 108, 117, 133, 148, 179, 239, 252, 264, 279, 282, 299, 315, 335, 353, 360, 364, 395, 402, 430, 449, 472, 516, 528, 573, 577, 599, 621, 714, 775]}, "(ζ, ζ, 0)": {"ζ = 0": [0, 0, 0, 161, 186, 189, 220, 248, 274, 280, 285, 294, 294, 308, 349, 357, 375, 395, 415, 432, 435, 466, 533, 541, 566, 573, 594, 617, 752, 772], "ζ = 1/3*": [108, 113, 118, 133, 145, 156, 243, 256, 264, 286, 296, 299, 320, 325, 352, 362, 369, 385, 394, 425, 439, 471, 500, 526, 566, 584, 601, 634, 714, 777], "ζ = 1/2": [99, 108, 117, 133, 148, 179, 239, 252, 264, 279, 282, 299, 315, 335, 353, 360, 364, 395, 402, 430, 449, 472, 516, 528, 573, 577, 599, 621, 714, 775]}, "(0, 0, ζ)": {"ζ = 0": [0, 0, 0, 165, 186, 186, 248, 248, 251, 280, 280, 294, 294, 349, 357, 357, 386, 415, 415, 415, 450, 466, 466, 548, 566, 566, 617, 617, 729, 781], "ζ = 3/4*": [61, 63, 104, 159, 165, 166, 242, 247, 264, 285, 288, 307, 316, 330, 358, 360, 380, 403, 408, 417, 457, 462, 468, 551, 560, 574, 608, 624, 726, 782], "ζ = 3/2": [108, 108, 133, 133, 144, 153, 256, 256, 256, 293, 293, 303, 334, 334, 355, 355, 376, 393, 393, 416, 464, 466, 466, 555, 565, 565, 618, 618, 723, 782]}}, "density_of_states": {"bin_width_cm-1": 40, "percent_of_modes": [0, 1, 7, 9, 3, 2, 10, 12, 10, 9, 7, 5, 3, 4, 9, 4, 0, 1, 2, 3]}, "mean_frequency_cm-1": 372, "mean_frequency_by_element_cm-1": {"Mg": 325, "In": 176, "Ta": 179, "O": 452}, "debye_temperature_of_the_mean_frequency_K": 713, "widest_gap_cm-1": 77, "branch_groups": [{"branches": 6, "range_cm-1": [0, 189], "kinetic_energy_percent": {"In": 40, "Ta": 40, "O": 12}}, {"branches": 22, "range_cm-1": [220, 636], "kinetic_energy_percent": {"O": 70, "Mg": 25}}, {"branches": 1, "range_cm-1": [713, 752], "kinetic_energy_percent": {"O": 91}}, {"branches": 1, "range_cm-1": [772, 782], "kinetic_energy_percent": {"O": 97}}], "zero_point_energy_meV_per_atom": 69.2, "vibrational_free_energy_meV_per_atom": {"50 K": 69, "100 K": 68, "200 K": 61, "298 K": 46, "600 K": -34, "1000 K": -195}, "vibrational_entropy_J_per_K_mol_atoms": {"50 K": 0.8, "100 K": 3.6, "200 K": 10.8, "298 K": 17.5, "600 K": 32.4, "1000 K": 44.5}, "isochoric_heat_capacity_J_per_K_mol_atoms": {"50 K": 2.0, "100 K": 6.6, "200 K": 14.5, "298 K": 18.8, "600 K": 23.1, "1000 K": 24.2}, "isochoric_specific_heat_at_298_K_J_per_g_K": 0.427, "mean_on_site_force_constant_N_per_m": {"Mg": 166, "In": 277, "Ta": 522, "O": 218}, "rms_displacement_along_one_axis_at_298_K_Å": {"Mg": 0.073, "In": 0.062, "Ta": 0.054, "O": 0.072}, "rms_displacement_along_one_axis_at_0_K_Å": {"Mg": 0.049, "In": 0.032, "Ta": 0.027, "O": 0.053}, "rms_displacement_by_axis_at_298_K_Å": {"Mg": {"c": 0.076, "perpendicular to c": 0.071}, "In": {"c": 0.065, "perpendicular to c": 0.061}, "Ta": {"c": 0.054, "perpendicular to c": 0.055}, "O": {"c": 0.075, "perpendicular to c": 0.071}}}, "structure": {"cell": {"a": 5.241, "c": 14.131}, "sites": [["Mg", "3a", 0, 0, 0], ["Mg", "3a", 0, 0, 0.5003], ["In", "3a", 0, 0, 0.2135], ["Ta", "3a", 0, 0, 0.7071], ["O", "9b", 0.009, 0.7143, 0.6087], ["O", "9b", 0.0275, 0.3421, 0.7699]], "relaxed_in": "r²SCAN", "starting_structure": "a calculated one, made by putting other elements into a structure from the Materials Project or the Crystallography Open Database and relaxing it with the learned potential PET-OMat"}, "ground_state": {"method": "r²SCAN", "program": "dft", "energy_above_hull_meV_per_atom": 21, "magnetic_order": "none"}, "notes_on_the_results": {"notes": ["For the interpolation, each force constant, apart from the dipoles' part, which is summed by Ewald's method, is shared among its pair's periodic images, with weights that fall as the seventh power of their distance, and the shares are then adjusted to meet Born and Huang's conditions of rotational invariance and zero stress. That leaves the modes at the superlattice's own wavevectors as they were calculated.", "The zone's boundary is listed only where a wave doubles the cell. The softest mode there has 50% of its kinetic energy on Ta and 36% on In.", "The dispersion's lines are in the reciprocal axes of the conventional cell, and run from Γ up to the wave that doubles the primitive cell. A point with * is interpolated, which is least sure for the lowest branches, and can make a real mode imaginary, or an imaginary one real. At ζ = 0 the longitudinal modes have their shift for that direction."]}, "run_times": {"this_property": ["r²SCAN single point, 93 runs: from 16 s (10 atoms, 128 k-points) to 46 s (20 atoms, 64 k-points) on 4 vCPUs (Intel Xeon), summing to 52 min.", "r²SCAN DFPT permittivity and Born charges with their ground state (10 atoms, 98 k-points, further k-points of its own for the field's response): 12 s on 4 vCPUs (Intel Xeon 6975P-C).", "phonopy, phonon spectrum and thermal properties from given force constants (10 atoms): 5 s on 4 vCPUs (AMD EPYC).", "phonopy, phonon spectrum and thermal properties from given force constants (10 atoms): 41 s on 1 vCPU (Intel Xeon).", "phonopy, phonon density of states from given force constants (10 atoms): 19 s on 1 vCPU (Intel Xeon).", "phonopy, phonon dispersion from given force constants (10 atoms): 1 s on 1 vCPU (Intel Xeon).", "Together these used 3.5 vCPU-hours."]}}